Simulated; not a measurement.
{"formula": "Cu2Au3Zn2", "space_group": "C2/m", "property": "optical response and colour of a metal", "method": {"name": "r²SCAN", "program": "dft", "known_error": "In our tests on 21 metals, its reflectance near 633 nm missed the measured one by 4 percentage points in the median, but by 19 to 28 in copper, TiN and AuAl₂, and in an earlier test by 38 in VN."}, "notes": ["The spectrum is that of independent particles, without local fields or spin–orbit coupling. The free electrons' damping isn't calculated, but taken as 0.1 eV. The transitions between bands are smeared by 0.1 eV, and their lifetimes, which would smooth peaks and dips, are left out.", "A reflectance is a flat surface's at normal incidence, and the colour is that of its mirror reflection in daylight. They and ε are means over polarisations. The film is free-standing and has that mean ε, and the sunlight is AM1.5G. The sphere is far smaller than the wavelength, and a value for a range is a mean over photon energy.", "r²SCAN puts the filled d bands of Cu and Au too high, so any transitions from them begin too low, in a true metal by some tenths of an eV.", "The lowest plasmon is taken as the first energy at which ε₁ rises through zero with an ε₂ under 2, or under 5 if that zero is sharp. The strongest peak of energy loss can lie far higher. Over 8 eV ε₁ often grazes zero, so the plasmon can be many eV wide, and another zero could have counted. Its energy hasn't been tested against measurement."], "structure": {"cell": {"a": 7.658, "b": 4.349, "c": 7.224, "beta": 116.72}, "sites": [["Cu", "4i", 0.1863, 0, 0.402], ["Au", "2a", 0, 0, 0], ["Au", "4i", 0.2264, 0, 0.7849], ["Zn", "4i", 0.4694, 0, 0.2846]], "relaxed_in": "r²SCAN", "starting_structure": "a calculated one from the Alexandria database"}, "values": {"unscreened_plasma_energy_of_free_electrons_eV": 7.58, "least_unscreened_plasma_energy_over_polarisations_eV": 6.7, "polarisation_of_plasmon_and_onset": "in the direction in which the crystal conducts best", "lowest_plasmon_eV": 11.33, "interband_onset_eV": null, "reflectance_percent": {"450 nm": 60, "550 nm": 73, "633 nm": 81, "650 nm": 81}, "permittivity_at_633_nm": {"ε1": -17, "ε2": 9.7}, "interband_ε2": {"0.5 eV": 63, "0.75 eV": 44, "1 eV": 31, "1.25 eV": 20, "1.5 eV": 15, "2 eV": 8.4, "3 eV": 6.7, "5 eV": 5.0}, "plasmonic_quality_−ε1/ε2_at_633_nm": 1.8, "colour_CIELAB": {"L*": 88, "a*": 3, "b*": 12, "C*": 12}, "sunlight_absorbed_by_an_opaque_piece_percent": 22, "daylight_through_a_10_nm_film_percent": 38, "width_of_hyperbolic_range_eV": 0.0, "absorption_of_a_small_sphere_in_water_um2_per_um3": {"400 to 700 nm": 25, "700 to 1350 nm": 2.2}, "mean_interband_ε2_from_800_to_2500_nm": 32}, "ground_state": {"method": "r²SCAN", "program": "dft", "energy_above_hull_meV_per_atom": 58, "magnetic_order": "none"}, "notes_on_the_results": {"notes": ["The free electrons' plasma energy is 7.58 eV (8.0 at 12° from a, 7.9 along b and 6.7 at 39° from c). The plasmon is given for light polarised in the direction in which the crystal conducts best. With the transitions between bands, the lowest plasmon lies at 11.33 eV, where that polarisation's ε₁ rises through zero and ε₂, with the free electrons' part, is 2.0.", "For light polarised in the direction in which the crystal conducts best, the ε₂ of the transitions between bands is already over 1 at 0.3 eV, the lowest energy that is looked at, so no onset is given. A clear window, in which it stays under 1 just above the plasmon, is looked for only where the plasmon lies under 5 eV.", "At 633 nm, depending on the polarisation, the reflectance runs from 76 to 85%, a contrast of 10 points by the unrounded values.", "The absorption of a small sphere of it in water has no strong, clear peak between 0.5 and 5 eV, but rises to 89 μm² per μm³ by 5 eV. The sphere's plasmon needs ε₁ near −3.5 and a small ε₂.", "From 7.64 eV to 8 eV, the highest that is looked at, ε₁ is negative for one polarisation and positive for another. But to count as hyperbolic it has to be larger in size than ε₂ in both, and no such range is 0.05 eV wide. Within that stretch it comes nearest at 7.99 eV, where ε is −0.16 + 3.2i at 24° from c and 0.06 + 3.2i at 51° from a.", "The remaining notes are on the crystal's structure and ground state.", "The crystal's relaxation began in space group P-1 with 7 atoms in the primitive cell, and ended within 0.03 Å of the higher symmetry of space group C2/m."]}, "run_times": {"this_property": ["r²SCAN single point with independent-particle optics (7 atoms, 600 k-points, 96 bands, k·p interpolation between the k-points): 60 s on 16 vCPUs (AMD EPYC)."]}}